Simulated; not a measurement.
{"formula": "Ti4NiPd", "space_group": "P4/mmm", "property": "orbital make-up of the electronic states", "method": {"name": "r²SCAN, with Löwdin's projections of the states", "program": "our DFT code", "known_error": "In our tests on 61 crystals, our DFT code and VASP agreed within 0.05 eV on a centre and 1 point on a share nine times in ten, but another choice of orbitals often changes a share by 10 to 60% of itself, and typically moves a centre by 0.1 eV, or by 0.3 for an early metal's d and 0.7 for a metal's p."}, "notes": ["Our DFT code projects the states on free atoms' orbitals, made orthogonal by Löwdin's method, and our own script averages over energy, so counts and shares are approximate.", "A shell's centre is the mean energy of the middle 80% of its filled states, over all its element's atoms, and its marks are the means around their 10% and 90% points. Its count includes its share of the bonds, so a formally empty shell has one too.", "Energies are from the Fermi level, and states are counted down to −12 eV, or −17 for Ti 3d. A shell may have gaps between its marks, so its centre is a mean and needn't be a level. Weight in a distant band can pull a mark far out, and the centre too.", "Densities of states are of both spins, and are converged to about 5%, except beside narrow peaks and in dips. Those at the Fermi level are averaged over about 0.1 eV, so beside a steep edge they take in its tail.", "The rest of the states lies in shells that aren't named, such as most elements' outer s, or in no orbital, as between the atoms. Most metals' empty p shells aren't projected on, so their neighbours' counts and shares take in part of that weight."], "structure": {"cell": {"a": 3.038, "c": 9.875}, "sites": [["Ti", "2g", 0, 0, 0.3293], ["Ti", "2h", 0.5, 0.5, 0.151], ["Ni", "1a", 0, 0, 0], ["Pd", "1d", 0.5, 0.5, 0.5]], "relaxed_in": "r²SCAN", "starting_structure": "a calculated one from the Open Quantum Materials Database"}, "values": {"filled_shells": {"Ti 3d": {"electrons_per_atom": 2.9, "centre_eV": -1.54, "lower_mark_eV": -3.8, "upper_mark_eV": -0.4}, "Ni 3d": {"electrons_per_atom": 8.8, "centre_eV": -2.49, "lower_mark_eV": -3.3, "upper_mark_eV": -1.1}, "Pd 4d": {"electrons_per_atom": 9.2, "centre_eV": -4.06, "lower_mark_eV": -5.0, "upper_mark_eV": -2.5}}, "states_at_the_fermi_level_per_eV_per_atom": 0.62, "mean_states_per_eV_per_atom_in_ranges_from_the_fermi_level": {"−1.5 to 0 eV": 1.1, "−0.3 to 0 eV": 0.7, "0 to 0.3 eV": 0.7, "0 to 1.5 eV": 1.31}, "shares_at_the_fermi_level_percent": {"Ti 3d": 66, "Ni 3d": 11, "Pd 4d": 6, "the rest": 17}, "states_at_the_fermi_level_per_eV_per_atom_of_its_element": {"Ti 3d": 0.62, "Ni 3d": 0.4, "Pd 4d": 0.23}}, "ground_state": {"method": "r²SCAN", "program": "our DFT code", "energy_above_hull_meV_per_atom": 2, "magnetic_order": "none"}, "notes_on_the_results": {"notes": ["Within 1.5 eV of the Fermi level the density of states, per eV and atom and averaged over about 0.1 eV, is highest (2.52) at −0.85 eV. It stays above half of that from −1.03 to −0.63 eV. Within 1.5 eV of the Fermi level it is lowest (0.56) at the lower end of that range."]}, "run_times": {"this_property": ["Our DFT code, r²SCAN single point with density of states (6 atoms, 576 k-points, 3,388-point k-mesh for the density of states): 36 s on 4 vCPUs (AMD EPYC)."]}}